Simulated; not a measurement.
{"formula": "Te2Se", "space_group": "P6_3mc", "property": "electronic permittivity and Born charges", "method": {"name": "HSE06 perturbation theory, with the ions held, on the structure from r²SCAN+rVV10", "program": "dft", "known_error": "In our tests of HSE06 on 19 crystals without moments, the electronic permittivity was typically 2% from the measured one, and at worst 35% too low."}, "notes": ["Those differ slightly, which adds to the error of any difference between the runs, and can by itself fail a check.", "The structure's stability wasn't tested in HSE06.", "The values leave out spin–orbit coupling.", "The remaining notes are on the crystal's structure and ground state.", "Without spin–orbit coupling, a narrow gap in r²SCAN+rVV10 of a compound of Sb, Te, Hg or Tl can be too wide as well as too narrow.", "With spin–orbit coupling a gap in r²SCAN+rVV10 is usually too narrow, so it needn't be nearer the real one than the gap without."], "caution": "Some of these results are doubtful; see the notes after them.", "values": {"electronic_permittivity": null, "refractive_index": null, "principal_refractive_indices": null, "birefringence": null, "reflectance_below_the_gap": null, "electronic_polarisability_Å3_per_formula_unit": null, "electronic_permittivity_tensor": null, "born_charges_e": null}, "structure": {"cell": {"a": 4.07, "c": 12.738}, "sites": [["Te", "2a", 0, 0, 0], ["Te", "2b", "1/3", "2/3", 0.1472], ["Se", "2b", "1/3", "2/3", 0.7738]], "relaxed_in": "r²SCAN+rVV10", "starting_structure": "a calculated one from the Open Quantum Materials Database"}, "ground_state": {"method": "r²SCAN+rVV10", "program": "dft", "energy_above_hull_meV_per_atom": 56, "magnetic_order": "none"}, "notes_on_the_results": {"notes": ["The numbers that follow are only as calculated, and are too unsure to count as results. The response to a field didn't converge with the k-points of our usual mesh, and no finer one was run.", "Electronic permittivity ε∞, with the ions held: 28.42 in the plane of a and b and 12.20 along c, with a mean of 23.02. Well below the gap and above the vibrations, the mean gives a refractive index of 4.798, and the birefringence is 1.839, with the lower index for a field along c.", "Born charges in e, as means over directions: Te1 −2.60 (principal values −3.71, −3.71 and −0.37), Te2 +7.95 (principal values +1.85, +11.00 and +11.00), Se −5.35 (principal values −7.29, −7.29 and −1.47).", "Where the gap without exact exchange is narrow or closed, as it is here, HSE06's electronic permittivity can be far off.", "The remaining notes are on the crystal's structure and ground state.", "The crystal's relaxation began in space group Cmc2_1 with 6 atoms in the primitive cell, and ended within 0.03 Å of the higher symmetry of space group P6_3mc.", "The crystal lies 56 meV per atom above another structure of this formula, one from our own calculations in space group C2, whose strongest bonds, judged by their lengths, form chains."]}, "run_times": {"this_property": ["HSE06 single point (6 atoms, 48 k-points): 20 s on 16 vCPUs (AMD EPYC).", "HSE06 DFPT permittivity and Born charges with their ground state (6 atoms, 48 k-points): 20 min on 16 vCPUs (AMD EPYC).", "r²SCAN DFPT permittivity and Born charges with their ground state (6 atoms, 48 k-points): 1.9 min on 4 vCPUs (AMD EPYC).", "r²SCAN DFPT permittivity and Born charges with their ground state (6 atoms, 243 k-points, 784-point k-mesh for the density and further k-points of its own for the field's response): 88 s on 16 vCPUs (AMD EPYC).", "Together these used 5.9 vCPU-hours."]}}